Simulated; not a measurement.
{"formula": "Zr2Ti2GaC3", "space_group": "P6_3/mmc", "property": "orbital make-up of the electronic states", "method": {"name": "r²SCAN, with Löwdin's projections of the states", "program": "our DFT code", "known_error": "In our tests on 61 crystals, our DFT code and VASP agreed within 0.05 eV on a centre and 1 point on a share nine times in ten, but another choice of orbitals often changes a share by 10 to 60% of itself, and typically moves a centre by 0.1 eV, or by 0.3 for an early metal's d and 0.7 for a metal's p."}, "notes": ["Our DFT code projects the states on free atoms' orbitals, made orthogonal by Löwdin's method, and our own script averages over energy, so counts and shares are approximate.", "A shell's centre is the mean energy of the middle 80% of its filled states, over all its element's atoms, and its marks are the means around their 10% and 90% points. Its count includes its share of the bonds, so a formally empty shell has one too.", "Energies are from the Fermi level, and states are counted down to −17 eV. A shell may have gaps between its marks, so its centre is a mean and needn't be a level. Weight in a distant band can pull a mark far out, and the centre too.", "Densities of states are of both spins, and are converged to about 5%, except beside narrow peaks and in dips. Those at the Fermi level are averaged over about 0.1 eV, so beside a steep edge they take in its tail.", "The rest of the states lies in shells that aren't named, such as most elements' outer s, or in no orbital, as between the atoms. Most metals' empty p shells aren't projected on, so their neighbours' counts and shares take in part of that weight."], "values": {"filled_shells": {"Zr 4d": {"electrons_per_atom": 2.8, "centre_eV": null, "lower_mark_eV": null, "upper_mark_eV": -1.1}, "Ti 3d": {"electrons_per_atom": 2.7, "centre_eV": -2.3, "lower_mark_eV": null, "upper_mark_eV": -0.5}, "Ga 4s": {"electrons_per_atom": 1.3, "centre_eV": -5.73, "lower_mark_eV": -8.0, "upper_mark_eV": -2.7}, "Ga 4p": {"electrons_per_atom": 2.3, "centre_eV": -2.11, "lower_mark_eV": null, "upper_mark_eV": -0.6}, "C 2p": {"electrons_per_atom": 3.3, "centre_eV": -3.0, "lower_mark_eV": -4.5, "upper_mark_eV": -1.8}}, "states_at_the_fermi_level_per_eV_per_atom": 0.2, "mean_states_per_eV_per_atom_in_ranges_from_the_fermi_level": {"−1.5 to 0 eV": 0.38, "−0.3 to 0 eV": 0.23, "0 to 0.3 eV": 0.19, "0 to 1.5 eV": 0.38}, "shares_at_the_fermi_level_percent": {"Ti 3d": 54, "Zr 4d": 24, "Ga 4p": 11, "C 2p": 6, "Ga 4s": 1, "the rest": 3}, "states_at_the_fermi_level_per_eV_per_atom_of_its_element": {"Zr 4d": 0.19, "Ti 3d": 0.42, "Ga 4s": 0.022, "Ga 4p": 0.17, "C 2p": 0.034}}, "structure": {"cell": {"a": 3.23, "c": 23.997}, "sites": [["Zr", "4f", "1/3", "2/3", 0.0557], ["Ti", "4e", 0, 0, 0.1609], ["Ga", "2c", "1/3", "2/3", 0.25], ["C", "2a", 0, 0, 0], ["C", "4f", "1/3", "2/3", 0.6186]], "relaxed_in": "r²SCAN", "starting_structure": "a calculated one, made by putting other elements into a structure from the Materials Project or the Crystallography Open Database and relaxing it with the learned potential PET-OMat"}, "ground_state": {"method": "r²SCAN", "program": "our DFT code", "energy_above_hull_meV_per_atom": 42, "magnetic_order": "none"}, "notes_on_the_results": {"notes": ["Part of Zr 4d lies far down, among the s bands, which pull its lower mark down to −9.5 eV, and can pull its centre too, which comes out at −3.45 eV, so neither is given as a value.", "Part of Ti 3d lies far down, among the s bands, which pull its lower mark down to −6.3 eV, so that isn't given as a value.", "Part of Ga 4p lies far down, among the s bands, which pull its lower mark down to −6.5 eV, so that isn't given as a value.", "Within 1.5 eV of the Fermi level the density of states, per eV and atom and averaged over about 0.1 eV, is highest (0.77) at the upper end of that range. Within 1.5 eV of the Fermi level it is lowest (0.20) at the Fermi level."]}, "run_times": {"this_property": ["Our DFT code, r²SCAN single point with density of states (16 atoms, 507 k-points, 1,587-point k-mesh for the density of states): 45 s on 16 vCPUs (Intel Xeon)."]}}